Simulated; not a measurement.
{"formula": "Hf7Co2Bi2", "space_group": "Imm2", "property": "optical response and colour of a metal", "method": {"name": "r²SCAN", "program": "dft", "known_error": "In our tests on 21 metals, its reflectance near 633 nm missed the measured one by 4 percentage points in the median, but by 19 to 28 in copper, TiN and AuAl₂, and in an earlier test by 38 in VN."}, "notes": ["The spectrum is that of independent particles, without local fields or spin–orbit coupling. The free electrons' damping isn't calculated, but taken as 0.1 eV. The transitions between bands are smeared by 0.1 eV, and their lifetimes, which would smooth peaks and dips, are left out.", "A reflectance is a flat surface's at normal incidence, and the colour is that of its mirror reflection in daylight. They and ε are means over polarisations. The film is free-standing and has that mean ε, and the sunlight is AM1.5G. The sphere is far smaller than the wavelength, and a value for a range is a mean over photon energy.", "The lowest plasmon is taken as the first energy at which ε₁ rises through zero with an ε₂ under 2, or under 5 if that zero is sharp. The strongest peak of energy loss can lie far higher. Over 8 eV ε₁ often grazes zero, so the plasmon can be many eV wide, and another zero could have counted. Its energy hasn't been tested against measurement.", "The remaining notes are on the crystal's structure and ground state.", "r²SCAN puts the magnetic metals Cr, Fe and Co too low in energy beside many of their compounds, so one that has been made can seem unstable, most of all where that element is among its competing phases."], "structure": {"cell": {"a": 3.47, "b": 14.738, "c": 9.009}, "sites": [["Hf", "2a", 0, 0, 0], ["Hf", "4d", 0, 0.1448, 0.4327], ["Hf", "4d", 0, 0.3193, 0.6358], ["Hf", "4d", 0, 0.3421, 0.277], ["Co", "4d", 0, 0.233, 0.948], ["Bi", "2a", 0, 0, 0.6675], ["Bi", "2b", 0, 0.5, 0.7825]], "relaxed_in": "r²SCAN", "starting_structure": "a calculated one from the Alexandria database"}, "values": {"unscreened_plasma_energy_of_free_electrons_eV": 3.62, "least_unscreened_plasma_energy_over_polarisations_eV": 1.44, "polarisation_of_plasmon_and_onset": "along a", "lowest_plasmon_eV": 17.77, "interband_onset_eV": null, "reflectance_percent": {"450 nm": 49, "550 nm": 47, "633 nm": 49, "650 nm": 50}, "permittivity_at_633_nm": {"ε1": 4.8, "ε2": 17}, "interband_ε2": {"0.5 eV": 42, "0.75 eV": 31, "1 eV": 31, "1.25 eV": 23, "1.5 eV": 21, "2 eV": 17, "3 eV": 16, "5 eV": 11}, "colour_CIELAB": {"L*": 75, "a*": 1, "b*": -1, "C*": 2}, "sunlight_absorbed_by_an_opaque_piece_percent": 46, "daylight_through_a_10_nm_film_percent": 26, "width_of_hyperbolic_range_eV": 0.0, "absorption_of_a_small_sphere_in_water_um2_per_um3": {"400 to 700 nm": 13, "700 to 1350 nm": 5.4}, "mean_interband_ε2_from_800_to_2500_nm": 28}, "ground_state": {"method": "r²SCAN", "program": "dft", "energy_above_hull_meV_per_atom": 71, "magnetic_order": "none"}, "notes_on_the_results": {"notes": ["The free electrons' plasma energy is 3.62 eV (5.8 along a, 1.8 along b and 1.4 along c). The plasmon is given for light polarised along a, where the crystal conducts best. That polarisation's ε₁ first rises through zero at 2.07 eV, but with an ε₂ of 13 that is too damped to count as a plasmon. The lowest zero that is sharp, or has little loss, is the plasmon at 17.77 eV.", "For light polarised along a, the ε₂ of the transitions between bands is already over 1 at 0.3 eV, the lowest energy that is looked at, so no onset is given. A clear window, in which it stays under 1 just above the plasmon, is looked for only where the plasmon lies under 5 eV.", "At 633 nm, by axis, ε is −2.1 + 14i along a, 9.7 + 19i along b and 6.9 + 19i along c. Depending on the polarisation, it reflects 51% along a, 48% along b and 48% along c, a contrast of 3 points.", "The absorption of a small sphere of it in water has no strong, clear peak between 0.5 and 5 eV, but rises to 45 μm² per μm³ by 5 eV. The sphere's plasmon needs ε₁ near −3.5 and a small ε₂.", "From 2.80 eV to 5.15 eV, ε₁ is negative for one polarisation and positive for another, and that is the widest of several such stretches. But to count as hyperbolic it has to be larger in size than ε₂ in both, and no such range is 0.05 eV wide. Within that stretch it comes nearest at 3.19 eV, where ε is −2.9 + 14i along a, 3.1 + 16i along b and 2.5 + 15i along c."]}, "run_times": {"this_property": ["r²SCAN single point with independent-particle optics (11 atoms, 320 k-points, 160-point k-mesh for the optics, 238 bands, k·p interpolation between the k-points): 4.8 min on 4 vCPUs (Intel Xeon)."]}}